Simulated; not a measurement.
{"material": "amorphous P₀.₇Ge₀.₃O₁.₄₃N₀.₆₁ on GaN", "family": "amorphous insulators on GaN and silicon carbide", "design": {"channel": "GaN", "host": "P", "guest": "Ge", "share": 0.3, "nitrogen": 0.3}, "what": "one periodic stack of amorphous P₀.₇Ge₀.₃O₁.₄₃N₀.₆₁ and GaN(0001), with two interfaces", "formula": "Ga120Ge12H18N146O64P28", "method": "Quenched from the melt with the learned potential PET-MAD, and partly relaxed in r²SCAN with the channel's inner planes held. The barriers use this stack's line-up, HSE06 edges for the channel, and dielectric-dependent PBE0 edges for the vibrating glass. The channel is two mirrored halves, whose backs are capped with hydrogen and face each other across a gap.", "check_against_measurements": {"summary": "Barriers for holes were compared with 18 photoemission values from three groups, mostly of simple oxides on GaN. A change of insulator within one group's values was 0.63 eV off, against 1.03 eV for predicting no change, but among the metal oxides alone it was hardly better than predicting no change. Barriers for electrons failed the same check (1.6 eV off, no better than no change), and oxynitrides, the interface's own dipole and the other properties are unchecked.", "properties": {"barrier for holes": {"bar": "missed, with an error in a change of 0.63 eV, where 0.5 was allowed and predicting no change gives 1.03", "least_change_taken_as_resolved": "0.65 eV"}}, "failed": {"barrier for electrons": "an error in a change of 1.63 eV, against a bar of 0.50 and 1.60 for predicting no change"}}, "known_limit": "Against 12 measured cases on GaN and SiC, ten of this method's conduction edges were within about 0.8 eV, as often high as low. MgO's was about 3 eV too low, and that of an oxide of Al and Ti 1.5 eV too high. So a change in the barrier for electrons between insulators was no better than predicting none.", "caveats": ["By our own rule, a cell is partly crystallised if its cations' strongest Bragg peak is over half a perfect crystal's. Glassy ones have 0.15 to 0.4 of it, and some lie between.", "The hybrid's gaps of these glasses can miss those of real films by about 2 eV either way. Silica's is 9.9 eV against a measured 8.9 (Afanas'ev and Stesmans, 2000), and MgO's barriers on GaN are 2.3 eV for holes and 0.1 for electrons, against a measured 1.2 and 2.8 (Supardan and colleagues, 2019)."], "quench_ps": 13.8, "partly_crystallised": false, "strongest_bragg_peak_of_the_cations": 0.231, "barriers_ev": {"electrons": null, "holes": null}, "r2scan_gap_at_one_k_point_ev": 0.101, "largest_force_left_ev_angstrom": 0.602, "structure_from_learned_potential": {"lattice_angstrom": [[9.567, 5.524, 0.0], [-9.567, 5.524, 0.0], [0.0, 0.0, 53.805]], "sites_fractional": [["Ga", 0.0019, 0.5007, 0.5206], ["Ga", 0.157, 0.8333, 0.5206], ["Ga", 0.9982, 0.001, 0.5225], ["Ga", 0.1657, 0.334, 0.5222], ["Ga", 0.3334, 0.6739, 0.5205], ["Ga", 0.3324, 0.1627, 0.5222], ["Ga", 0.491, 0.4921, 0.5199], ["Ga", 0.6573, 0.8232, 0.5204], ["Ga", 0.5053, 0.9993, 0.521], ["Ga", 0.6678, 0.3337, 0.5213], ["Ga", 0.8222, 0.6627, 0.5251], ["Ga", 0.8387, 0.1679, 0.5197], ["N", 0.167, 0.6708, 0.5089], ["N", 0.3336, 0.997, 0.5109], ["N", 0.1663, 0.1655, 0.5097], ["N", 0.3283, 0.5033, 0.51], ["N", 0.4982, 0.8325, 0.5083], ["N", 0.4988, 0.3287, 0.5094], ["N", 0.6605, 0.6589, 0.5089], ["N", 0.8268, 0.9928, 0.5103], ["N", 0.6697, 0.1675, 0.5098], ["N", 0.8337, 0.5029, 0.5109], ["N", 0.9881, 0.8311, 0.5104], ["N", 0.0033, 0.3368, 0.5083], ["Ga", 0.1669, 0.6672, 0.4728], ["Ga", 0.3334, 0.9998, 0.4736], ["Ga", 0.1665, 0.1664, 0.4735], ["Ga", 0.3321, 0.5002, 0.4732], ["Ga", 0.4998, 0.833, 0.4724], ["Ga", 0.4999, 0.3325, 0.4731], ["Ga", 0.6669, 0.6656, 0.4731], ["Ga", 0.8328, 0.9985, 0.4734], ["Ga", 0.6673, 0.167, 0.4731], ["Ga", 0.8335, 0.5015, 0.4738], ["Ga", 0.9971, 0.8327, 0.4737], ["Ga", 0.0014, 0.3344, 0.4727], ["N", 0.0, 0.5, 0.4613], ["N", 0.1667, 0.8333, 0.4613], ["N", 0.0, 0.0, 0.4613], ["N", 0.1667, 0.3333, 0.4613], ["N", 0.3333, 0.6667, 0.4613], ["N", 0.3333, 0.1667, 0.4613], ["N", 0.5, 0.5, 0.4613], ["N", 0.6667, 0.8333, 0.4613], ["N", 0.5, 0.0, 0.4613], ["N", 0.6667, 0.3333, 0.4613], ["N", 0.8333, 0.6667, 0.4613], ["N", 0.8333, 0.1667, 0.4613], ["Ga", 0.0, 0.5, 0.4249], ["Ga", 0.1667, 0.8333, 0.4249], ["Ga", 0.0, 0.0, 0.4249], ["Ga", 0.1667, 0.3333, 0.4249], ["Ga", 0.3333, 0.6667, 0.4249], ["Ga", 0.3333, 0.1667, 0.4249], ["Ga", 0.5, 0.5, 0.4249], ["Ga", 0.6667, 0.8333, 0.4249], ["Ga", 0.5, 0.0, 0.4249], ["Ga", 0.6667, 0.3333, 0.4249], ["Ga", 0.8333, 0.6667, 0.4249], ["Ga", 0.8333, 0.1667, 0.4249], ["N", 0.1667, 0.6667, 0.413], ["N", 0.3333, 1.0, 0.413], ["N", 0.1667, 0.1667, 0.413], ["N", 0.3333, 0.5, 0.413], ["N", 0.5, 0.8333, 0.413], ["N", 0.5, 0.3333, 0.413], ["N", 0.6667, 0.6667, 0.413], ["N", 0.8333, 1.0, 0.413], ["N", 0.6667, 0.1667, 0.413], ["N", 0.8333, 0.5, 0.413], ["N", 0.0, 0.8333, 0.413], ["N", 1.0, 0.3333, 0.413], ["Ga", 0.1667, 0.6667, 0.3767], ["Ga", 0.3333, 1.0, 0.3767], ["Ga", 0.1667, 0.1667, 0.3767], ["Ga", 0.3333, 0.5, 0.3767], ["Ga", 0.5, 0.8333, 0.3767], ["Ga", 0.5, 0.3333, 0.3767], ["Ga", 0.6667, 0.6667, 0.3767], ["Ga", 0.8333, 1.0, 0.3767], ["Ga", 0.6667, 0.1667, 0.3767], ["Ga", 0.8333, 0.5, 0.3767], ["Ga", 0.0, 0.8333, 0.3767], ["Ga", 1.0, 0.3333, 0.3767], ["N", 0.0, 0.5, 0.3648], ["N", 0.1667, 0.8333, 0.3648], ["N", 0.0, 0.0, 0.3648], ["N", 0.1667, 0.3333, 0.3648], ["N", 0.3333, 0.6667, 0.3648], ["N", 0.3333, 0.1667, 0.3648], ["N", 0.5, 0.5, 0.3648], ["N", 0.6667, 0.8333, 0.3648], ["N", 0.5, 0.0, 0.3648], ["N", 0.6667, 0.3333, 0.3648], ["N", 0.8333, 0.6667, 0.3648], ["N", 0.8333, 0.1667, 0.3648], ["Ga", 0.0, 0.5, 0.3284], ["Ga", 0.1667, 0.8333, 0.3284], ["Ga", 0.0, 0.0, 0.3284], ["Ga", 0.1667, 0.3333, 0.3284], ["Ga", 0.3333, 0.6667, 0.3284], ["Ga", 0.3333, 0.1667, 0.3284], ["Ga", 0.5, 0.5, 0.3284], ["Ga", 0.6667, 0.8333, 0.3284], ["Ga", 0.5, 0.0, 0.3284], ["Ga", 0.6667, 0.3333, 0.3284], ["Ga", 0.8333, 0.6667, 0.3284], ["Ga", 0.8333, 0.1667, 0.3284], ["N", 0.1667, 0.6667, 0.3165], ["N", 0.3333, 1.0, 0.3165], ["N", 0.1667, 0.1667, 0.3165], ["N", 0.3333, 0.5, 0.3165], ["N", 0.5, 0.8333, 0.3165], ["N", 0.5, 0.3333, 0.3165], ["N", 0.6667, 0.6667, 0.3165], ["N", 0.8333, 1.0, 0.3165], ["N", 0.6667, 0.1667, 0.3165], ["N", 0.8333, 0.5, 0.3165], ["N", 0.0, 0.8333, 0.3165], ["N", 1.0, 0.3333, 0.3165], ["H", 0.3333, 1.0, 0.2975], ["H", 0.1667, 0.1667, 0.2975], ["H", 0.3333, 0.5, 0.2975], ["H", 0.5, 0.8333, 0.2975], ["H", 0.6667, 0.6667, 0.2975], ["H", 0.6667, 0.1667, 0.2975], ["H", 0.8333, 0.5, 0.2975], ["H", 0.0, 0.8333, 0.2975], ["H", 1.0, 0.3333, 0.2975], ["Ga", 0.0007, 0.5019, 0.0028], ["Ga", 0.1633, 0.831, 0.9997], ["Ga", 0.9935, 0.0005, 0.9995], ["Ga", 0.1669, 0.3342, 0.0007], ["Ga", 0.3334, 0.6659, 0.002], ["Ga", 0.3223, 0.1534, 0.9985], ["Ga", 0.4945, 0.4972, 0.0029], ["Ga", 0.665, 0.8336, 0.0006], ["Ga", 0.5008, 0.0007, 0.0006], ["Ga", 0.6678, 0.3388, 0.9988], ["Ga", 0.8302, 0.668, 0.0035], ["Ga", 0.8313, 0.1654, 1.0], ["N", 0.168, 0.6692, 0.0125], ["N", 0.3303, 0.9947, 0.0118], ["N", 0.1643, 0.1655, 0.0112], ["N", 0.3299, 0.4987, 0.0142], ["N", 0.4987, 0.8338, 0.0122], ["N", 0.4937, 0.3252, 0.0099], ["N", 0.6628, 0.6646, 0.0126], ["N", 0.8299, 0.9999, 0.0133], ["N", 0.6662, 0.1724, 0.011], ["N", 0.8309, 0.4997, 0.0128], ["N", 0.9992, 0.8353, 0.0119], ["N", 0.9993, 0.3336, 0.0115], ["Ga", 0.1676, 0.668, 0.0488], ["Ga", 0.333, 0.9993, 0.0482], ["Ga", 0.1665, 0.1664, 0.0479], ["Ga", 0.3323, 0.4997, 0.0494], ["Ga", 0.5003, 0.8337, 0.0485], ["Ga", 0.499, 0.3309, 0.0477], ["Ga", 0.6661, 0.6673, 0.049], ["Ga", 0.8333, 0.0001, 0.0486], ["Ga", 0.6672, 0.1678, 0.0479], ["Ga", 0.8323, 0.499, 0.049], ["Ga", 0.001, 0.8348, 0.0484], ["Ga", 0.9999, 0.3325, 0.0483], ["N", 0.0, 0.5, 0.0602], ["N", 0.1667, 0.8333, 0.0602], ["N", 0.0, 0.0, 0.0602], ["N", 0.1667, 0.3333, 0.0602], ["N", 0.3333, 0.6667, 0.0602], ["N", 0.3333, 0.1667, 0.0602], ["N", 0.5, 0.5, 0.0602], ["N", 0.6667, 0.8333, 0.0602], ["N", 0.5, 0.0, 0.0602], ["N", 0.6667, 0.3333, 0.0602], ["N", 0.8333, 0.6667, 0.0602], ["N", 0.8333, 0.1667, 0.0602], ["Ga", 0.0, 0.5, 0.0965], ["Ga", 0.1667, 0.8333, 0.0965], ["Ga", 0.0, 0.0, 0.0965], ["Ga", 0.1667, 0.3333, 0.0965], ["Ga", 0.3333, 0.6667, 0.0965], ["Ga", 0.3333, 0.1667, 0.0965], ["Ga", 0.5, 0.5, 0.0965], ["Ga", 0.6667, 0.8333, 0.0965], ["Ga", 0.5, 0.0, 0.0965], ["Ga", 0.6667, 0.3333, 0.0965], ["Ga", 0.8333, 0.6667, 0.0965], ["Ga", 0.8333, 0.1667, 0.0965], ["N", 0.1667, 0.6667, 0.1084], ["N", 0.3333, 1.0, 0.1084], ["N", 0.1667, 0.1667, 0.1084], ["N", 0.3333, 0.5, 0.1084], ["N", 0.5, 0.8333, 0.1084], ["N", 0.5, 0.3333, 0.1084], ["N", 0.6667, 0.6667, 0.1084], ["N", 0.8333, 1.0, 0.1084], ["N", 0.6667, 0.1667, 0.1084], ["N", 0.8333, 0.5, 0.1084], ["N", 0.0, 0.8333, 0.1084], ["N", 1.0, 0.3333, 0.1084], ["Ga", 0.1667, 0.6667, 0.1448], ["Ga", 0.3333, 1.0, 0.1448], ["Ga", 0.1667, 0.1667, 0.1448], ["Ga", 0.3333, 0.5, 0.1448], ["Ga", 0.5, 0.8333, 0.1448], ["Ga", 0.5, 0.3333, 0.1448], ["Ga", 0.6667, 0.6667, 0.1448], ["Ga", 0.8333, 1.0, 0.1448], ["Ga", 0.6667, 0.1667, 0.1448], ["Ga", 0.8333, 0.5, 0.1448], ["Ga", 0.0, 0.8333, 0.1448], ["Ga", 1.0, 0.3333, 0.1448], ["N", 0.0, 0.5, 0.1567], ["N", 0.1667, 0.8333, 0.1567], ["N", 0.0, 0.0, 0.1567], ["N", 0.1667, 0.3333, 0.1567], ["N", 0.3333, 0.6667, 0.1567], ["N", 0.3333, 0.1667, 0.1567], ["N", 0.5, 0.5, 0.1567], ["N", 0.6667, 0.8333, 0.1567], ["N", 0.5, 0.0, 0.1567], ["N", 0.6667, 0.3333, 0.1567], ["N", 0.8333, 0.6667, 0.1567], ["N", 0.8333, 0.1667, 0.1567], ["Ga", 0.0, 0.5, 0.1931], ["Ga", 0.1667, 0.8333, 0.1931], ["Ga", 0.0, 0.0, 0.1931], ["Ga", 0.1667, 0.3333, 0.1931], ["Ga", 0.3333, 0.6667, 0.1931], ["Ga", 0.3333, 0.1667, 0.1931], ["Ga", 0.5, 0.5, 0.1931], ["Ga", 0.6667, 0.8333, 0.1931], ["Ga", 0.5, 0.0, 0.1931], ["Ga", 0.6667, 0.3333, 0.1931], ["Ga", 0.8333, 0.6667, 0.1931], ["Ga", 0.8333, 0.1667, 0.1931], ["N", 0.1667, 0.6667, 0.205], ["N", 0.3333, 1.0, 0.205], ["N", 0.1667, 0.1667, 0.205], ["N", 0.3333, 0.5, 0.205], ["N", 0.5, 0.8333, 0.205], ["N", 0.5, 0.3333, 0.205], ["N", 0.6667, 0.6667, 0.205], ["N", 0.8333, 1.0, 0.205], ["N", 0.6667, 0.1667, 0.205], ["N", 0.8333, 0.5, 0.205], ["N", 0.0, 0.8333, 0.205], ["N", 1.0, 0.3333, 0.205], ["H", 0.3333, 1.0, 0.2239], ["H", 0.1667, 0.1667, 0.2239], ["H", 0.3333, 0.5, 0.2239], ["H", 0.5, 0.8333, 0.2239], ["H", 0.6667, 0.6667, 0.2239], ["H", 0.6667, 0.1667, 0.2239], ["H", 0.8333, 0.5, 0.2239], ["H", 0.0, 0.8333, 0.2239], ["H", 1.0, 0.3333, 0.2239], ["N", 0.0803, 0.5003, 0.8329], ["N", 0.7499, 0.8957, 0.6311], ["Ge", 0.1425, 0.6822, 0.5656], ["O", 0.1549, 0.6878, 0.8684], ["P", 0.7247, 0.4241, 0.6838], ["Ge", 0.9688, 0.1071, 0.6988], ["O", 0.7784, 0.9898, 0.923], ["N", 0.0434, 0.5042, 0.7808], ["N", 0.6862, 0.0851, 0.6905], ["N", 0.1809, 0.3078, 0.5585], ["P", 0.0198, 0.1725, 0.5662], ["P", 0.4915, 0.0203, 0.9387], ["N", 0.5077, 0.0704, 0.6528], ["P", 0.4076, 0.5437, 0.8615], ["P", 0.1783, 0.1977, 0.6724], ["O", 0.4191, 0.6837, 0.8674], ["P", 0.6752, 0.9404, 0.6974], ["O", 0.2075, 0.3715, 0.9667], ["N", 0.8748, 0.2562, 0.6316], ["P", 0.9873, 0.6577, 0.9565], ["O", 0.0657, 0.7487, 0.6983], ["O", 0.3271, 0.7397, 0.5579], ["P", 0.3333, 0.3249, 0.5681], ["N", 0.9956, 0.6342, 0.7403], ["P", 0.1062, 0.5582, 0.6156], ["O", 0.9051, 0.6417, 0.7829], ["N", 0.7692, 0.6813, 0.8197], ["N", 0.6073, 0.6401, 0.5959], ["O", 0.1136, 0.9692, 0.9263], ["P", 0.9841, 0.5887, 0.7671], ["Ge", 0.8825, 0.8549, 0.6333], ["O", 0.3283, 0.9485, 0.9337], ["O", 0.8971, 0.738, 0.6128], ["O", 0.6304, 0.9446, 0.8845], ["O", 0.2683, 0.0744, 0.9662], ["O", 0.1132, 0.5522, 0.7098], ["O", 0.8951, 0.5793, 0.9326], ["P", 0.3401, 0.5064, 0.9589], ["Ge", 0.8202, 0.9981, 0.9556], ["O", 0.8416, 0.6545, 0.967], ["O", 0.0434, 0.4261, 0.5987], ["N", 0.7485, 0.6434, 0.5589], ["Ge", 0.8763, 0.6059, 0.8176], ["O", 0.7949, 0.249, 0.5866], ["P", 0.6493, 0.6788, 0.8332], ["O", 0.9837, 0.532, 0.6342], ["O", 0.8971, 0.5654, 0.8519], ["O", 0.4079, 0.994, 0.6922], ["N", 0.4968, 0.8442, 0.598], ["O", 0.5799, 0.7437, 0.5523], ["O", 0.6659, 0.8189, 0.8406], ["O", 0.6771, 0.8439, 0.9671], ["O", 0.3491, 0.3076, 0.5955], ["O", 0.2994, 0.0567, 0.6143], ["O", 0.4441, 0.4877, 0.8858], ["P", 0.5942, 0.6276, 0.5656], ["P", 0.3633, 0.9474, 0.6631], ["Ge", 0.386, 0.1268, 0.5854], ["O", 0.0751, 0.2785, 0.8249], ["O", 0.0048, 0.545, 0.9691], ["O", 0.9167, 0.1969, 0.551], ["P", 0.2125, 0.0571, 0.636], ["O", 0.4714, 0.5078, 0.9692], ["Ge", 0.0673, 0.8873, 0.6805], ["O", 0.5549, 0.9768, 0.5537], ["O", 0.066, 0.7148, 0.8234], ["O", 0.3574, 0.9523, 0.5784], ["N", 0.2328, 0.5755, 0.6299], ["O", 0.7722, 0.3776, 0.6581], ["P", 0.9063, 0.3825, 0.6482], ["N", 0.9806, 0.1713, 0.5948], ["O", 0.6501, 0.4981, 0.6788], ["P", 0.5667, 0.1117, 0.681], ["O", 0.1302, 0.6809, 0.5988], ["N", 0.5105, 0.5456, 0.8406], ["O", 0.333, 0.6351, 0.9678], ["O", 0.5427, 0.8092, 0.6989], ["Ge", 0.1336, 0.4229, 0.6915], ["O", 0.8394, 0.4249, 0.8111], ["P", 0.0576, 0.6275, 0.8476], ["N", 0.8151, 0.9542, 0.7073], ["P", 0.4509, 0.8843, 0.5741], ["O", 0.0088, 0.3168, 0.8706], ["N", 0.6391, 0.5261, 0.9274], ["O", 0.246, 0.3395, 0.6864], ["P", 0.9191, 0.264, 0.6037], ["N", 0.3432, 0.1883, 0.5572], ["O", 0.0239, 0.2746, 0.7119], ["Ge", 0.5966, 0.7827, 0.6144], ["O", 0.6746, 0.3178, 0.5554], ["N", 0.8515, 0.4826, 0.7024], ["O", 0.5778, 0.1555, 0.9272], ["O", 0.3277, 0.7939, 0.6591], ["O", 0.0608, 0.9987, 0.6284], ["N", 0.2726, 0.1995, 0.6507], ["P", 0.3357, 0.6543, 0.6517], ["N", 0.1187, 0.8073, 0.9624], ["P", 0.2022, 0.9624, 0.9455], ["P", 0.9997, 0.5978, 0.7112], ["O", 0.6037, 0.7472, 0.9114], ["O", 0.9695, 0.9982, 0.966], ["O", 0.0251, 0.168, 0.6661], ["O", 0.605, 0.2596, 0.6915], ["O", 0.0012, 0.4017, 0.6699], ["O", 0.69, 0.3966, 0.9635], ["O", 0.0421, 0.5162, 0.5541], ["O", 0.5029, 0.0059, 0.9668], ["O", 0.5603, 0.2088, 0.5956], ["P", 0.7009, 0.3215, 0.5834], ["N", 0.7679, 0.4591, 0.5983], ["O", 0.3584, 0.5127, 0.9304], ["O", 0.1051, 0.8032, 0.5538], ["O", 0.4837, 0.6993, 0.6439], ["N", 0.2141, 0.9392, 0.6567], ["N", 0.9537, 0.2641, 0.8107], ["P", 0.9783, 0.4215, 0.8069], ["O", 0.2886, 0.5735, 0.6761], ["O", 0.9119, 0.8111, 0.6641], ["N", 0.1199, 0.064, 0.6944], ["O", 0.256, 0.4302, 0.855], ["O", 0.0087, 0.0334, 0.5576], ["N", 0.4605, 0.4754, 0.5561], ["Ge", 0.5183, 0.5652, 0.9144], ["P", 0.6349, 0.8995, 0.9106], ["P", 0.0918, 0.3748, 0.8482], ["O", 0.5172, 0.8984, 0.9273], ["Ge", 0.7708, 0.6168, 0.5929], ["O", 0.8274, 0.1502, 0.9665], ["P", 0.7374, 0.5188, 0.9457], ["Ge", 0.53, 0.8698, 0.8534]]}, "structure_after_r2scan": {"lattice_angstrom": [[9.567, 5.524, 0.0], [-9.567, 5.524, 0.0], [0.0, 0.0, 53.805]], "sites_fractional": [["Ga", 0.0049, 0.5012, 0.5207], ["Ga", 0.1598, 0.8326, 0.5207], ["Ga", 0.0013, 0.0018, 0.5226], ["Ga", 0.1688, 0.3348, 0.5223], ["Ga", 0.336, 0.6745, 0.5211], ["Ga", 0.3352, 0.1635, 0.5226], ["Ga", 0.4947, 0.494, 0.52], ["Ga", 0.6602, 0.8238, 0.5205], ["Ga", 0.5077, 0.9993, 0.5211], ["Ga", 0.6711, 0.3343, 0.5215], ["Ga", 0.8257, 0.6637, 0.5251], ["Ga", 0.8409, 0.1681, 0.5201], ["N", 0.1699, 0.6712, 0.5087], ["N", 0.336, 0.9977, 0.5109], ["N", 0.1693, 0.1663, 0.5096], ["N", 0.331, 0.504, 0.5099], ["N", 0.5005, 0.8325, 0.5082], ["N", 0.5022, 0.3299, 0.5094], ["N", 0.6635, 0.6598, 0.5087], ["N", 0.8296, 0.9934, 0.5103], ["N", 0.672, 0.1676, 0.5097], ["N", 0.8368, 0.5038, 0.5107], ["N", 0.9918, 0.8322, 0.5104], ["N", 0.0057, 0.3371, 0.5083], ["Ga", 0.1673, 0.6672, 0.473], ["Ga", 0.3337, 1.0, 0.4738], ["Ga", 0.167, 0.1666, 0.4736], ["Ga", 0.3322, 0.5005, 0.4734], ["Ga", 0.4999, 0.8329, 0.4726], ["Ga", 0.5003, 0.3326, 0.4733], ["Ga", 0.6672, 0.6657, 0.4731], ["Ga", 0.8331, 0.9986, 0.4736], ["Ga", 0.6676, 0.1671, 0.4733], ["Ga", 0.834, 0.5017, 0.474], ["Ga", 0.9974, 0.8328, 0.4739], ["Ga", 0.0017, 0.3346, 0.4728], ["N", 0.0, 0.5, 0.4613], ["N", 0.1667, 0.8333, 0.4613], ["N", 0.0, 0.0, 0.4613], ["N", 0.1667, 0.3333, 0.4613], ["N", 0.3333, 0.6667, 0.4613], ["N", 0.3333, 0.1667, 0.4613], ["N", 0.5, 0.5, 0.4613], ["N", 0.6667, 0.8333, 0.4613], ["N", 0.5, 0.0, 0.4613], ["N", 0.6667, 0.3333, 0.4613], ["N", 0.8333, 0.6667, 0.4613], ["N", 0.8333, 0.1667, 0.4613], ["Ga", 0.0, 0.5, 0.4249], ["Ga", 0.1667, 0.8333, 0.4249], ["Ga", 0.0, 0.0, 0.4249], ["Ga", 0.1667, 0.3333, 0.4249], ["Ga", 0.3333, 0.6667, 0.4249], ["Ga", 0.3333, 0.1667, 0.4249], ["Ga", 0.5, 0.5, 0.4249], ["Ga", 0.6667, 0.8333, 0.4249], ["Ga", 0.5, 0.0, 0.4249], ["Ga", 0.6667, 0.3333, 0.4249], ["Ga", 0.8333, 0.6667, 0.4249], ["Ga", 0.8333, 0.1667, 0.4249], ["N", 0.1667, 0.6667, 0.413], ["N", 0.3333, 1.0, 0.413], ["N", 0.1667, 0.1667, 0.413], ["N", 0.3333, 0.5, 0.413], ["N", 0.5, 0.8333, 0.413], ["N", 0.5, 0.3333, 0.413], ["N", 0.6667, 0.6667, 0.413], ["N", 0.8333, 1.0, 0.413], ["N", 0.6667, 0.1667, 0.413], ["N", 0.8333, 0.5, 0.413], ["N", 0.0, 0.8333, 0.413], ["N", 1.0, 0.3333, 0.413], ["Ga", 0.1667, 0.6667, 0.3767], ["Ga", 0.3333, 1.0, 0.3767], ["Ga", 0.1667, 0.1667, 0.3767], ["Ga", 0.3333, 0.5, 0.3767], ["Ga", 0.5, 0.8333, 0.3767], ["Ga", 0.5, 0.3333, 0.3767], ["Ga", 0.6667, 0.6667, 0.3767], ["Ga", 0.8333, 1.0, 0.3767], ["Ga", 0.6667, 0.1667, 0.3767], ["Ga", 0.8333, 0.5, 0.3767], ["Ga", 0.0, 0.8333, 0.3767], ["Ga", 1.0, 0.3333, 0.3767], ["N", 0.0, 0.5, 0.3648], ["N", 0.1667, 0.8333, 0.3648], ["N", 0.0, 0.0, 0.3648], ["N", 0.1667, 0.3333, 0.3648], ["N", 0.3333, 0.6667, 0.3648], ["N", 0.3333, 0.1667, 0.3648], ["N", 0.5, 0.5, 0.3648], ["N", 0.6667, 0.8333, 0.3648], ["N", 0.5, 0.0, 0.3648], ["N", 0.6667, 0.3333, 0.3648], ["N", 0.8333, 0.6667, 0.3648], ["N", 0.8333, 0.1667, 0.3648], ["Ga", 0.0, 0.5, 0.3284], ["Ga", 0.1667, 0.8333, 0.3284], ["Ga", 0.0, 0.0, 0.3284], ["Ga", 0.1667, 0.3333, 0.3284], ["Ga", 0.3333, 0.6667, 0.3284], ["Ga", 0.3333, 0.1667, 0.3284], ["Ga", 0.5, 0.5, 0.3284], ["Ga", 0.6667, 0.8333, 0.3284], ["Ga", 0.5, 0.0, 0.3284], ["Ga", 0.6667, 0.3333, 0.3284], ["Ga", 0.8333, 0.6667, 0.3284], ["Ga", 0.8333, 0.1667, 0.3284], ["N", 0.1667, 0.6667, 0.3165], ["N", 0.3333, 1.0, 0.3165], ["N", 0.1667, 0.1667, 0.3165], ["N", 0.3333, 0.5, 0.3165], ["N", 0.5, 0.8333, 0.3165], ["N", 0.5, 0.3333, 0.3165], ["N", 0.6667, 0.6667, 0.3165], ["N", 0.8333, 1.0, 0.3165], ["N", 0.6667, 0.1667, 0.3165], ["N", 0.8333, 0.5, 0.3165], ["N", 0.0, 0.8333, 0.3165], ["N", 1.0, 0.3333, 0.3165], ["H", 0.3333, 1.0, 0.2975], ["H", 0.1667, 0.1667, 0.2975], ["H", 0.3333, 0.5, 0.2975], ["H", 0.5, 0.8333, 0.2975], ["H", 0.6667, 0.6667, 0.2975], ["H", 0.6667, 0.1667, 0.2975], ["H", 0.8333, 0.5, 0.2975], ["H", 0.0, 0.8333, 0.2975], ["H", 1.0, 0.3333, 0.2975], ["Ga", 0.0007, 0.5015, 0.0026], ["Ga", 0.1646, 0.831, 0.999], ["Ga", 0.9933, 0.0005, 0.9991], ["Ga", 0.1675, 0.3344, 0.9998], ["Ga", 0.3342, 0.6661, 0.001], ["Ga", 0.3221, 0.1531, 0.9981], ["Ga", 0.4944, 0.497, 0.0022], ["Ga", 0.6646, 0.8328, 0.0003], ["Ga", 0.4994, 0.9983, 0.0004], ["Ga", 0.6675, 0.3393, 0.9982], ["Ga", 0.8307, 0.668, 0.0032], ["Ga", 0.8309, 0.1649, 0.9998], ["N", 0.1688, 0.6693, 0.0122], ["N", 0.33, 0.9949, 0.0117], ["N", 0.1644, 0.1657, 0.0108], ["N", 0.3299, 0.4987, 0.0137], ["N", 0.4989, 0.8323, 0.0124], ["N", 0.4935, 0.3251, 0.0097], ["N", 0.6631, 0.6639, 0.0124], ["N", 0.8299, 0.9995, 0.0132], ["N", 0.6646, 0.1714, 0.0105], ["N", 0.8308, 0.4995, 0.0126], ["N", 0.0001, 0.8353, 0.0116], ["N", 0.9998, 0.3334, 0.0113], ["Ga", 0.1681, 0.6683, 0.0485], ["Ga", 0.3327, 0.9992, 0.0481], ["Ga", 0.1664, 0.1665, 0.0477], ["Ga", 0.3323, 0.4998, 0.0491], ["Ga", 0.5002, 0.8332, 0.0484], ["Ga", 0.4988, 0.3309, 0.0475], ["Ga", 0.666, 0.6671, 0.0488], ["Ga", 0.8332, 0.9999, 0.0486], ["Ga", 0.6666, 0.1675, 0.0477], ["Ga", 0.8322, 0.4991, 0.0489], ["Ga", 0.0011, 0.8349, 0.0482], ["Ga", 0.0002, 0.3325, 0.0482], ["N", 0.0, 0.5, 0.0602], ["N", 0.1667, 0.8333, 0.0602], ["N", 0.0, 0.0, 0.0602], ["N", 0.1667, 0.3333, 0.0602], ["N", 0.3333, 0.6667, 0.0602], ["N", 0.3333, 0.1667, 0.0602], ["N", 0.5, 0.5, 0.0602], ["N", 0.6667, 0.8333, 0.0602], ["N", 0.5, 0.0, 0.0602], ["N", 0.6667, 0.3333, 0.0602], ["N", 0.8333, 0.6667, 0.0602], ["N", 0.8333, 0.1667, 0.0602], ["Ga", 0.0, 0.5, 0.0965], ["Ga", 0.1667, 0.8333, 0.0965], ["Ga", 0.0, 0.0, 0.0965], ["Ga", 0.1667, 0.3333, 0.0965], ["Ga", 0.3333, 0.6667, 0.0965], ["Ga", 0.3333, 0.1667, 0.0965], ["Ga", 0.5, 0.5, 0.0965], ["Ga", 0.6667, 0.8333, 0.0965], ["Ga", 0.5, 0.0, 0.0965], ["Ga", 0.6667, 0.3333, 0.0965], ["Ga", 0.8333, 0.6667, 0.0965], ["Ga", 0.8333, 0.1667, 0.0965], ["N", 0.1667, 0.6667, 0.1084], ["N", 0.3333, 1.0, 0.1084], ["N", 0.1667, 0.1667, 0.1084], ["N", 0.3333, 0.5, 0.1084], ["N", 0.5, 0.8333, 0.1084], ["N", 0.5, 0.3333, 0.1084], ["N", 0.6667, 0.6667, 0.1084], ["N", 0.8333, 1.0, 0.1084], ["N", 0.6667, 0.1667, 0.1084], ["N", 0.8333, 0.5, 0.1084], ["N", 0.0, 0.8333, 0.1084], ["N", 1.0, 0.3333, 0.1084], ["Ga", 0.1667, 0.6667, 0.1448], ["Ga", 0.3333, 1.0, 0.1448], ["Ga", 0.1667, 0.1667, 0.1448], ["Ga", 0.3333, 0.5, 0.1448], ["Ga", 0.5, 0.8333, 0.1448], ["Ga", 0.5, 0.3333, 0.1448], ["Ga", 0.6667, 0.6667, 0.1448], ["Ga", 0.8333, 1.0, 0.1448], ["Ga", 0.6667, 0.1667, 0.1448], ["Ga", 0.8333, 0.5, 0.1448], ["Ga", 0.0, 0.8333, 0.1448], ["Ga", 1.0, 0.3333, 0.1448], ["N", 0.0, 0.5, 0.1567], ["N", 0.1667, 0.8333, 0.1567], ["N", 0.0, 0.0, 0.1567], ["N", 0.1667, 0.3333, 0.1567], ["N", 0.3333, 0.6667, 0.1567], ["N", 0.3333, 0.1667, 0.1567], ["N", 0.5, 0.5, 0.1567], ["N", 0.6667, 0.8333, 0.1567], ["N", 0.5, 0.0, 0.1567], ["N", 0.6667, 0.3333, 0.1567], ["N", 0.8333, 0.6667, 0.1567], ["N", 0.8333, 0.1667, 0.1567], ["Ga", 0.0, 0.5, 0.1931], ["Ga", 0.1667, 0.8333, 0.1931], ["Ga", 0.0, 0.0, 0.1931], ["Ga", 0.1667, 0.3333, 0.1931], ["Ga", 0.3333, 0.6667, 0.1931], ["Ga", 0.3333, 0.1667, 0.1931], ["Ga", 0.5, 0.5, 0.1931], ["Ga", 0.6667, 0.8333, 0.1931], ["Ga", 0.5, 0.0, 0.1931], ["Ga", 0.6667, 0.3333, 0.1931], ["Ga", 0.8333, 0.6667, 0.1931], ["Ga", 0.8333, 0.1667, 0.1931], ["N", 0.1667, 0.6667, 0.205], ["N", 0.3333, 1.0, 0.205], ["N", 0.1667, 0.1667, 0.205], ["N", 0.3333, 0.5, 0.205], ["N", 0.5, 0.8333, 0.205], ["N", 0.5, 0.3333, 0.205], ["N", 0.6667, 0.6667, 0.205], ["N", 0.8333, 1.0, 0.205], ["N", 0.6667, 0.1667, 0.205], ["N", 0.8333, 0.5, 0.205], ["N", 0.0, 0.8333, 0.205], ["N", 1.0, 0.3333, 0.205], ["H", 0.3333, 1.0, 0.2239], ["H", 0.1667, 0.1667, 0.2239], ["H", 0.3333, 0.5, 0.2239], ["H", 0.5, 0.8333, 0.2239], ["H", 0.6667, 0.6667, 0.2239], ["H", 0.6667, 0.1667, 0.2239], ["H", 0.8333, 0.5, 0.2239], ["H", 0.0, 0.8333, 0.2239], ["H", 1.0, 0.3333, 0.2239], ["N", 0.149, 0.5653, 0.8334], ["N", 0.7728, 0.908, 0.6278], ["Ge", 0.1491, 0.6815, 0.5663], ["O", 0.2761, 0.8001, 0.8598], ["P", 0.7455, 0.4338, 0.6841], ["Ge", 0.9873, 0.1171, 0.7006], ["O", 0.7785, 0.9938, 0.9232], ["N", 0.0733, 0.536, 0.7811], ["N", 0.7005, 0.0986, 0.6932], ["N", 0.19, 0.3083, 0.5579], ["P", 0.0293, 0.1736, 0.5662], ["P", 0.4846, 0.0062, 0.9404], ["N", 0.5273, 0.0843, 0.6548], ["P", 0.4545, 0.5671, 0.8585], ["P", 0.1884, 0.202, 0.6727], ["O", 0.4526, 0.6993, 0.8652], ["P", 0.6902, 0.9589, 0.7031], ["O", 0.2092, 0.3695, 0.9657], ["N", 0.8927, 0.2607, 0.632], ["P", 0.9883, 0.657, 0.9565], ["O", 0.0836, 0.7546, 0.6976], ["O", 0.333, 0.7406, 0.5577], ["P", 0.3428, 0.3296, 0.5683], ["N", 0.0138, 0.6478, 0.7403], ["P", 0.1201, 0.5651, 0.6167], ["O", 0.9484, 0.6878, 0.7835], ["N", 0.8413, 0.7511, 0.823], ["N", 0.6166, 0.6428, 0.5958], ["O", 0.11, 0.9651, 0.926], ["P", 0.014, 0.621, 0.7677], ["Ge", 0.8985, 0.8602, 0.6329], ["O", 0.3279, 0.9528, 0.9319], ["O", 0.9079, 0.738, 0.6127], ["O", 0.6409, 0.9532, 0.8844], ["O", 0.2686, 0.0733, 0.9656], ["O", 0.1342, 0.5651, 0.71], ["O", 0.8974, 0.5806, 0.9324], ["P", 0.342, 0.5046, 0.9579], ["Ge", 0.8187, 0.9969, 0.9555], ["O", 0.8457, 0.6589, 0.9667], ["O", 0.065, 0.4323, 0.5997], ["N", 0.755, 0.644, 0.5587], ["Ge", 0.9463, 0.6748, 0.8191], ["O", 0.8142, 0.2547, 0.5869], ["P", 0.707, 0.7294, 0.8342], ["O", 0.9933, 0.5325, 0.6344], ["O", 0.0032, 0.6705, 0.8539], ["O", 0.421, 0.0078, 0.694], ["N", 0.5096, 0.8446, 0.5973], ["O", 0.5868, 0.7438, 0.5518], ["O", 0.6941, 0.8572, 0.8385], ["O", 0.6779, 0.8407, 0.9667], ["O", 0.3596, 0.3167, 0.5956], ["O", 0.3228, 0.0662, 0.6155], ["O", 0.463, 0.4965, 0.8835], ["P", 0.6029, 0.6301, 0.5658], ["P", 0.3826, 0.9603, 0.6649], ["Ge", 0.398, 0.129, 0.5858], ["O", 0.0506, 0.3082, 0.837], ["O", 0.0039, 0.5432, 0.969], ["O", 0.9277, 0.1977, 0.5504], ["P", 0.227, 0.0601, 0.6365], ["O", 0.4728, 0.5061, 0.9685], ["Ge", 0.0834, 0.8956, 0.681], ["O", 0.561, 0.977, 0.5532], ["O", 0.1396, 0.7763, 0.8184], ["O", 0.3659, 0.953, 0.5782], ["N", 0.2522, 0.5968, 0.6306], ["O", 0.7894, 0.373, 0.6597], ["P", 0.9244, 0.3847, 0.6492], ["N", 0.9948, 0.1758, 0.5946], ["O", 0.682, 0.515, 0.6763], ["P", 0.5813, 0.1248, 0.6834], ["O", 0.1371, 0.6829, 0.599], ["N", 0.5781, 0.584, 0.8411], ["O", 0.3333, 0.6324, 0.9668], ["O", 0.5564, 0.8313, 0.7069], ["Ge", 0.155, 0.434, 0.6925], ["O", 0.9018, 0.4916, 0.8167], ["P", 0.1521, 0.7153, 0.8445], ["N", 0.8323, 0.9686, 0.7099], ["P", 0.4602, 0.8861, 0.5742], ["O", 0.1381, 0.4473, 0.8781], ["N", 0.6449, 0.5321, 0.9262], ["O", 0.2606, 0.3466, 0.6857], ["P", 0.938, 0.2711, 0.6043], ["N", 0.3559, 0.1937, 0.5576], ["O", 0.0444, 0.2875, 0.7126], ["Ge", 0.611, 0.7881, 0.6147], ["O", 0.6955, 0.3163, 0.5548], ["N", 0.8721, 0.4911, 0.7027], ["O", 0.5833, 0.1511, 0.9345], ["O", 0.3549, 0.8092, 0.6611], ["O", 0.0788, 0.9968, 0.6264], ["N", 0.2789, 0.2028, 0.6504], ["P", 0.356, 0.6679, 0.6528], ["N", 0.1223, 0.8058, 0.9616], ["P", 0.2014, 0.9611, 0.9449], ["P", 0.019, 0.6078, 0.7116], ["O", 0.6088, 0.7506, 0.9111], ["O", 0.9707, 0.001, 0.9656], ["O", 0.0342, 0.1696, 0.6671], ["O", 0.6198, 0.2748, 0.6929], ["O", 0.0289, 0.4125, 0.6695], ["O", 0.6911, 0.4013, 0.9632], ["O", 0.0535, 0.5169, 0.5537], ["O", 0.4695, 0.9561, 0.9675], ["O", 0.5756, 0.2089, 0.5945], ["P", 0.7173, 0.3232, 0.5831], ["N", 0.7845, 0.4636, 0.5969], ["O", 0.3611, 0.5111, 0.9294], ["O", 0.108, 0.7987, 0.5537], ["O", 0.5027, 0.7099, 0.6442], ["N", 0.2315, 0.9457, 0.6573], ["N", 0.0263, 0.3285, 0.8107], ["P", 0.033, 0.4773, 0.8092], ["O", 0.3114, 0.5839, 0.6767], ["O", 0.9302, 0.8222, 0.6639], ["N", 0.1357, 0.0716, 0.695], ["O", 0.3116, 0.4599, 0.8457], ["O", 0.0172, 0.0342, 0.5573], ["N", 0.4677, 0.4791, 0.5557], ["Ge", 0.5211, 0.5676, 0.9131], ["P", 0.6367, 0.9017, 0.9102], ["P", 0.158, 0.4459, 0.8514], ["O", 0.5122, 0.8952, 0.9257], ["Ge", 0.7784, 0.6178, 0.5934], ["O", 0.8223, 0.1471, 0.9664], ["P", 0.7386, 0.5219, 0.9451], ["Ge", 0.5376, 0.888, 0.8521]]}, "definitions": "The barrier for holes is the channel's valence edge less the insulator's, and that for electrons is the insulator's conduction edge less the channel's. By our own rule, the glass's valence edge passes over one filled level for every 20 anions, which in oxides usually puts it 0.2 to 0.7 eV under the highest, and with nitrogen can put it further. Its conduction edge passes over up to as many empty levels that are spread over fewer than ten atoms.", "notes_on_the_results": {"why_null": "Most of this design's stacks have no gap, so charge can cross their interfaces and pin the line-up. The mean barriers are left null, as are those of each stack with no gap."}, "run_times": ["r²SCAN and HSE06 on the channel's crystal (4 atoms): 11 s on 16 vCPUs (Intel Xeon).", "melt, quench and vibrations of the glass with PET-MAD, 6 runs (113 atoms): 1,249 to 2,688 s each on 4 vCPUs (AMD EPYC, Intel Xeon).", "r²SCAN relaxation of the glass in the DFT code, 5 runs (113 atoms): 435 to 927 s each on 16 vCPUs (Intel Xeon).", "levels of the glass in the DFT code, once with HSE06 and twice with dielectric-dependent PBE0, 5 runs (113 atoms): 365 to 473 s each on 16 vCPUs (Intel Xeon).", "r²SCAN relaxation of the glass in the DFT code, with no result: 981 s on 16 vCPUs (Intel Xeon).", "melt and quench of the insulator on the channel with PET-MAD, 10 runs (298 atoms): 771 to 2,340 s each on 16 vCPUs (AMD EPYC, Intel Xeon).", "r²SCAN relaxation of the stack in the DFT code, 10 runs (388 atoms): 899 to 1,591 s each on 16 vCPUs (Intel Xeon)."]}